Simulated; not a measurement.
{"formula": "K4Mn3Cl10", "space_group": "I4/mmm", "property": "magnetocrystalline anisotropy and orbital moments", "method": {"name": "r²SCAN with spin–orbit coupling, in the projected form, by second variation", "program": "dft", "known_error": "On insulators with first-row d³ or high-spin d⁵ ions in our tests, it missed the measured anisotropy by up to 0.35 meV per magnetic atom. On eight of those in the DFT code, second variation missed by up to 0.13 meV, which was half of that crystal's measured value, and gave the wrong sign for one with a tiny anisotropy. r²SCAN has no unique form for spins that can tilt. On 60 random magnets with small cells, in the DFT code but with older PAW data and coarser k-meshes, the spin–orbit part in its multicollinear form, which we trust less, differed from the projected form's by a median of 21%, and had the other sign for 6. In the projected form, second variation came within 10% of self-consistent runs for 56 of the 58 of those that had both."}, "notes": ["The anisotropy is for 0 K, and includes the dipolar energy. We haven't tested the orbital moments against measurements.", "The remaining notes are on the crystal's structure and ground state.", "In our tests on five chlorides and bromides, the gap in r²SCAN with a U was up to 1.5 eV too narrow.", "r²SCAN+U+rVV10 can choose the wrong magnetic order, or give one to a crystal that really has none."], "structure": {"cell": {"a": 5.002, "c": 35.308}, "sites": [["K", "4e", 0, 0, 0.3], ["K", "4e", 0, 0, 0.4315], ["Mn", "2a", 0, 0, 0], ["Mn", "4e", 0, 0, 0.1436], ["Cl", "4c", 0, 0.5, 0], ["Cl", "4e", 0, 0, 0.0709], ["Cl", "4e", 0, 0, 0.2134], ["Cl", "8g", 0, 0.5, 0.1397]], "relaxed_in": "r²SCAN+U+rVV10 (U = 1.7 eV on Mn)", "starting_structure": "a calculated one from the Alexandria database"}, "values": {"anisotropy_constant_MJ_per_m3": 0.0011, "anisotropy_energy_meV_per_magnetic_atom": 0.001, "easy_axis": "c", "hard_axis": "[1 −1 0]", "direction_is_clear_of_the_known_error": false, "orbital_moments_μB": {"spins along c": {"Mn1": 0.005, "Mn2": 0.005}, "spins along [110]": {"Mn1": 0.005, "Mn2": 0.005}}}, "ground_state": {"method": "r²SCAN+U+rVV10", "program": "dft", "energy_above_hull_meV_per_atom": 21, "magnetic_order": "antiferromagnetic"}, "notes_on_the_results": {"notes": ["In the calculated order, spins are opposed in all of the Mn1–Mn1 pairs at 5.00 Å and in all of the Mn2–Mn2 pairs at 5.00 Å. An element's sites are numbered as they come in the structure. The real crystal's pattern can be another.", "Spin–orbit coupling is added to the collinear state by second variation. In r²SCAN the spin moments within atomic spheres are Mn1 ±4.38, Mn2 ±4.36, Cl3 ±0.04 μB. This calculation leaves out the U, so its moments and gap differ from the ground state's. Without spin–orbit coupling, and on a rough k-mesh, the gap is about 3.7 eV.", "The easiest direction comes out as c. Spins along [110] cost 0.0010 meV per magnetic atom more, and along [1 −1 0], the hardest, 0.0016. The barrier between the first two is K = 0.0011 MJ/m³. K is less than semilocal functionals usually miss by in an insulator, so which direction is easier isn't settled. The order has less symmetry than the crystal, and this is for the domain whose spins are reversed by the shortest step along [1 −1 1] and kept by that along [111].", "In meV per magnetic atom, the energy along [110] less that along c is made of −0.0072 from spin–orbit coupling in second variation and +0.0082 from the dipolar fields between the atoms (without a sample's shape). Half the change in each element's spin–orbit energy is K +0.0001, Mn −0.0022, Cl −0.0049. That splits what two elements cause together equally between them, and would add up to the first part if second order were exact.", "Orbital moments are means over a site's atoms, projected on orthogonalised (Löwdin) atomic orbitals, in second variation, and positive where parallel to the atom's spin.", "The dipolar part is summed over the spin density of the run without spin–orbit coupling. It leaves out each atom's field on itself, taking an atom to be all the points that lie nearest to it. With touching spheres as the atoms, it would be +0.0083 meV per magnetic atom, in place of +0.0082.", "In its projected form, r²SCAN sees the spin density only along the direction that is being tested, so a tilt of the spins away from that direction has no exchange field.", "The finest k-mesh has 160 points, with a smearing of 0.05 eV. The directions are compared by their free energies at that smearing. The PAW data and the cutoff, of 528 eV, are the defaults of the DFT code."]}, "run_times": {"this_property": ["r²SCAN single point (34 atoms, 20 k-points, spin-polarised): 33 s on 8 vCPUs (Intel Xeon).", "NumPy and SciPy, dipolar sum over the spin density: 36 s on 8 vCPUs (Intel Xeon).", "r²SCAN single point with force-theorem magnetic anisotropy, continued from the converged state, 2 runs (34 atoms, 20 k-points, spin-polarised): 2.7 min and 7.0 min (160-point k-mesh for the non-self-consistent bands) on 8 vCPUs (Intel Xeon).", "Together these used 86 vCPU-minutes."]}}